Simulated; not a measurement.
{"formula": "Li2HgGeO4", "space_group": "I-42m", "property": "orbital make-up of the electronic states", "method": {"name": "r²SCAN, with Löwdin's projections of the states", "program": "our DFT code", "known_error": "In our tests on 61 crystals, our DFT code and VASP agreed within 0.05 eV on a centre and 1 point on a share nine times in ten, but another choice of orbitals often changes a share by 10 to 60% of itself, and typically moves a centre by 0.1 eV, or by 0.3 for an early metal's d and 0.7 for a metal's p."}, "notes": ["Our DFT code projects the states on free atoms' orbitals, made orthogonal by Löwdin's method, and our own script averages over energy, so counts and shares are approximate.", "A shell's centre is the mean energy of the middle 80% of its filled states, over all its element's atoms, and its marks are the means around their 10% and 90% points. Its count includes its share of the bonds, so a formally empty shell has one too.", "What a shell has below the lowest energy that is counted, as in the 2s bands of N, O and F, is left out, so its count can be short.", "Energies are from the valence-band top, and states are counted down to −12 eV, or −17 for Hg 5d and Ge 4s. A shell may have gaps between its marks, so its centre is a mean and needn't be a level. Weight in a distant band can pull a mark far out, and the centre too.", "The shares of the highest filled and the lowest empty state are means over any states that are degenerate with them. Those within 0.3 eV can differ, since a flatter band nearby can outweigh that state.", "These states are calculated without spin–orbit coupling, which would split Hg 5d.", "The remaining notes are on the crystal's structure and ground state.", "The gap in r²SCAN is typically 20 to 30% too narrow, by our tests."], "caution": "Some of these results are doubtful; see the notes after them.", "structure": {"cell": {"a": 4.802, "c": 8.149}, "sites": [["Li", "4d", 0, 0.5, 0.25], ["Hg", "2a", 0, 0, 0], ["Ge", "2b", 0, 0, 0.5], ["O", "8i", 0.2069, 0.2069, 0.3692]], "relaxed_in": "r²SCAN", "starting_structure": "a calculated one, made by putting other elements into a structure from the Materials Project or the Crystallography Open Database and relaxing it with the learned potential PET-OMat"}, "values": {"filled_shells": {"Hg 5d": {"electrons_per_atom": 9.9, "centre_eV": -4.93, "lower_mark_eV": -5.7, "upper_mark_eV": -2.2}, "Ge 4s": {"electrons_per_atom": 0.5, "centre_eV": -6.76, "lower_mark_eV": -7.1, "upper_mark_eV": -4.5}, "Ge 4p": {"electrons_per_atom": 1.0, "centre_eV": -3.8, "lower_mark_eV": -5.6, "upper_mark_eV": -2.4}, "O 2p": {"electrons_per_atom": 5.1, "centre_eV": -2.26, "lower_mark_eV": -5.5, "upper_mark_eV": -0.7}}, "shares_within_0.3_eV_of_the_valence_band_top_percent": {"O 2p": 81, "Hg 5d": 16, "the rest": 2}, "shares_within_0.3_eV_of_the_conduction_band_bottom_percent": {"O 2p": 22, "Ge 4s": 3, "Hg 5d": 1, "the rest": 74}, "shares_of_the_highest_filled_state_percent": {"O 2p": 82, "Hg 5d": 16, "the rest": 2}, "shares_of_the_lowest_empty_state_percent": {"O 2p": 19, "Ge 4s": 3, "Hg 5d": 1, "the rest": 77}}, "ground_state": {"method": "r²SCAN", "program": "our DFT code", "energy_above_hull_meV_per_atom": 20, "magnetic_order": "none"}, "notes_on_the_results": {"notes": ["The rest of the states lies in shells that aren't named, such as most elements' outer s, or in no orbital, as between the atoms. At the conduction-band bottom it is so large that the named shells are a poor description. Most metals' empty p shells aren't projected on, so their neighbours' counts and shares take in part of that weight."]}, "run_times": {"this_property": ["Our DFT code, r²SCAN single point with density of states (8 atoms, 6×6×6 k-mesh, 14×14×14 k-mesh for the density of states): 14 s on 16 vCPUs (Intel Xeon)."]}}